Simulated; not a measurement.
{"formula": "Hf3TiV8", "space_group": "Cm", "property": "Bader charges", "method": {"name": "r²SCAN, with Bader's analysis of the density", "program": "our DFT code", "known_error": "In our tests on over 100 crystals, our DFT code's and VASP's mean charges of an element differed by 0.01 e in the median, and by about 0.3 e at most, in perchlorates, where our DFT code's match a calculation with all the electrons."}, "notes": ["Sites are numbered by element in the order of the structure's list, and are given only where an element's atoms differ by 0.05 e or more.", "A Bader charge is not an oxidation state: in a salt it's usually smaller, and in an alloy it also counts how the atoms share the space.", "Our own script averages the atoms' charges, and gives any maximum of the density on a bond between two like atoms of a non-metal or metalloid to those atoms.", "Electrons between the atoms, as in an electride, count as an atom's unless the density has a maximum there.", "The values leave out spin–orbit coupling.", "The remaining notes are on the crystal's structure and ground state.", "r²SCAN can give a metal moments that are too large, or that the real one lacks, and can choose the wrong order."], "caution": "The crystal's structure or ground state is in some doubt; see the notes after the results.", "values": {"mean_charges_e": {"Hf": 0.97, "Ti": 1.08, "V": -0.5}, "charges_of_unlike_sites_e": {"V1": -0.43, "V2": -0.64, "V3": -0.53, "V4": -0.44, "V5": -0.53, "V6": -0.44}, "mean_basin_volumes_Å3": {"Hf": 16.7, "Ti": 12.3, "V": 16.6}}, "structure": {"cell": {"a": 8.932, "b": 5.234, "c": 8.841, "beta": 109.11}, "sites": [["Hf", "2a", 0, 0, 0], ["Hf", "2a", 0.1116, 0, 0.3783], ["Hf", "2a", 0.4862, 0, 0.5104], ["Ti", "2a", 0.6219, 0, 0.8808], ["V", "2a", 0.0488, 0, 0.6833], ["V", "2a", 0.326, 0, 0.9381], ["V", "2a", 0.5545, 0, 0.1788], ["V", "2a", 0.7957, 0, 0.4434], ["V", "4b", 0.2939, 0.2635, 0.7026], ["V", "4b", 0.3044, 0.2476, 0.189]], "relaxed_in": "r²SCAN", "starting_structure": "a calculated one from the Materials Project"}, "ground_state": {"method": "r²SCAN", "program": "our DFT code", "energy_above_hull_meV_per_atom": 56, "magnetic_order": "ferrimagnetic", "kind_of_order_is_decided_in_this_method": false}, "notes_on_the_results": {"notes": ["The remaining notes are on the crystal's structure and ground state.", "The crystal's relaxation began in space group R3m with 12 atoms in the primitive cell, and didn't keep that symmetry.", "The magnetic order is undecided, since the lowest states are too close to rank with confidence."]}, "run_times": {"this_property": ["Our DFT code, r²SCAN single point with Bader charges (12 atoms, 500 k-points, spin-polarised): 4.2 min on 16 vCPUs (AMD EPYC)."]}}